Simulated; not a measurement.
{"formula": "Rb2GaAlS4", "space_group": "Fddd", "property": "electric field gradients and quadrupole couplings", "method": {"name": "r²SCAN+rVV10", "program": "dft", "known_error": "In our tests on 74 crystals, 83 quadrupole couplings of various elements lay typically 10% from the measured ones, and within 25% four times in five, though small ones can be far off."}, "notes": ["The gradients are for atoms at rest. Vzz is the tensor's principal value of largest size. A coupling is the size of eQVzz/h, for the isotope's tabulated quadrupole moment Q (Stone, IAEA, INDC(NDS)-0833, 2021).", "The remaining notes are on the crystal's structure and ground state.", "The gap in r²SCAN+rVV10 is typically 20 to 30% too narrow, by our tests."], "caution": "Some of these results are doubtful; see the notes after them.", "values": {"sites": {"Rb": {"Vzz_1e21_V_per_m2": 3.33, "asymmetry": 0.35, "isotope": "87Rb", "quadrupole_coupling_size_MHz": 10.8, "highest_NQR_line_MHz": 5.49}, "Ga": {"Vzz_1e21_V_per_m2": -1.85, "asymmetry": 0.25, "isotope": "69Ga", "quadrupole_coupling_size_MHz": 7.66, "highest_NQR_line_MHz": 3.87}, "Al": {"Vzz_1e21_V_per_m2": 0.42, "asymmetry": 0.67, "Vzz_axis": "along c", "isotope": "27Al", "quadrupole_coupling_size_MHz": 1.49, "highest_NQR_line_MHz": 0.416}, "S": {"Vzz_1e21_V_per_m2": -7.42, "asymmetry": 0.96, "isotope": "33S", "quadrupole_coupling_size_MHz": 12.5, "highest_NQR_line_MHz": 7.13}}}, "structure": {"origin_choice": 2, "cell": {"a": 5.761, "b": 13.247, "c": 23.266}, "sites": [["Rb", "16g", 0.125, 0.125, 0.4461], ["Ga", "8a", 0.125, 0.125, 0.125], ["Al", "8b", 0.125, 0.125, 0.625], ["S", "32h", 0.1206, 0.2804, 0.9275]], "relaxed_in": "r²SCAN+rVV10", "starting_structure": "a calculated one from the Alexandria database"}, "ground_state": {"method": "r²SCAN+rVV10", "program": "dft", "energy_above_hull_meV_per_atom": 47, "magnetic_order": "none"}, "notes_on_the_results": {"notes": ["By Löwdin's projections, Al's p orbital along the axis of Vzz holds 0.58 electrons, and the two across it 0.55 each on average. These counts move charge from anions to cations, so they compare only between sites with like neighbours, and to about 0.03 electron. In our tests an imbalance of under 0.2 electron followed the gradient poorly.", "Where the asymmetry is near 1, Vzz's sign and axis say little."]}, "run_times": {"this_property": ["r²SCAN+rVV10 single point with electric field gradients (16 atoms, 120 k-points): 13 s on 16 vCPUs (Intel Xeon).", "r²SCAN+rVV10 single point (16 atoms, 120 k-points): 14 s on 16 vCPUs (Intel Xeon).", "Together these used 7.2 vCPU-minutes."]}}